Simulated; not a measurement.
{"formula": "LaIrAuGa2", "space_group": "P4/nmm", "property": "optical response and colour of a metal", "method": {"name": "r²SCAN", "program": "dft", "known_error": "In our tests on 21 metals, its reflectance near 633 nm missed the measured one by 4 percentage points in the median, but by 19 to 28 in copper, TiN and AuAl₂, and in an earlier test by 38 in VN."}, "notes": ["The spectrum is that of independent particles, without local fields or spin–orbit coupling. The free electrons' damping isn't calculated, but taken as 0.1 eV. The transitions between bands are smeared by 0.1 eV, and their lifetimes, which would smooth peaks and dips, are left out.", "A reflectance is a flat surface's at normal incidence, and the colour is that of its mirror reflection in daylight. They and ε are means over polarisations. The film is free-standing and has that mean ε, and the sunlight is AM1.5G. The sphere is far smaller than the wavelength, and a value for a range is a mean over photon energy.", "r²SCAN puts the filled d bands of Au too high, so any transitions from them begin too low, in a true metal by some tenths of an eV. r²SCAN misplaces the f levels of La, so the transitions from or to them are unreliable.", "The lowest plasmon is taken as the first energy at which ε₁ rises through zero with an ε₂ under 2, or under 5 if that zero is sharp. The strongest peak of energy loss can lie far higher. Over 8 eV ε₁ often grazes zero, so the plasmon can be many eV wide, and another zero could have counted. Its energy hasn't been tested against measurement."], "values": {"unscreened_plasma_energy_of_free_electrons_eV": 4.34, "least_unscreened_plasma_energy_over_polarisations_eV": 2.74, "polarisation_of_plasmon_and_onset": "across c", "lowest_plasmon_eV": 13.18, "interband_onset_eV": null, "reflectance_percent": {"450 nm": 54, "550 nm": 57, "633 nm": 61, "650 nm": 61}, "permittivity_at_633_nm": {"ε1": -6.9, "ε2": 17}, "interband_ε2": {"0.5 eV": 78, "0.75 eV": 52, "1 eV": 37, "1.25 eV": 27, "1.5 eV": 23, "2 eV": 16, "3 eV": 8.2, "5 eV": 7.4}, "plasmonic_quality_−ε1/ε2_at_633_nm": 0.4, "colour_CIELAB": {"L*": 80, "a*": 1, "b*": 4, "C*": 4}, "sunlight_absorbed_by_an_opaque_piece_percent": 37, "daylight_through_a_10_nm_film_percent": 29, "width_of_hyperbolic_range_eV": 0.0, "absorption_of_a_small_sphere_in_water_um2_per_um3": {"400 to 700 nm": 22, "700 to 1350 nm": 5.2}, "mean_interband_ε2_from_800_to_2500_nm": 41}, "structure": {"origin_choice": 2, "cell": {"a": 4.353, "c": 10.527}, "sites": [["La", "2c", 0.25, 0.25, 0.2635], ["Ir", "2c", 0.25, 0.25, 0.626], ["Au", "2a", 0.75, 0.25, 0], ["Ga", "2b", 0.75, 0.25, 0.5], ["Ga", "2c", 0.25, 0.25, 0.8593]], "relaxed_in": "r²SCAN", "starting_structure": "a calculated one from the Open Quantum Materials Database"}, "ground_state": {"method": "r²SCAN", "program": "dft", "energy_above_hull_meV_per_atom": 27, "magnetic_order": "none"}, "notes_on_the_results": {"notes": ["The free electrons' plasma energy is 4.34 eV (5.0 across c and 2.7 along c). The plasmon is given for light polarised across c, where the crystal conducts best. That polarisation's ε₁ first rises through zero at 3.60 eV, but with an ε₂ of 7.0 that is too damped to count as a plasmon. The lowest zero that is sharp, or has little loss, is the plasmon at 13.18 eV.", "Up to 8 eV, the mean ε₂ of the transitions between bands has a local peak of 9.6 at 4.2 eV. For light polarised across c, the ε₂ of the transitions between bands is already over 1 at 0.3 eV, the lowest energy that is looked at, so no onset is given. A clear window, in which it stays under 1 just above the plasmon, is looked for only where the plasmon lies under 5 eV.", "At 633 nm, depending on the polarisation, it reflects 60% across c and 63% along c, a contrast of 4 points by the unrounded values.", "Between 0.5 and 5 eV, a small sphere of it in water absorbs with its most prominent peak at 3.52 eV, where its cross-section for each volume is 45 μm² per μm³ and ε is −0.73 + 6.6i for the polarisation that absorbs most. By 5 eV that cross-section has risen further, to 64. The sphere's plasmon needs ε₁ near −3.5 and a small ε₂.", "From 4.85 eV to 5.43 eV, ε₁ is negative for one polarisation and positive for another, and that is the widest of several such stretches. But to count as hyperbolic it has to be larger in size than ε₂ in both, and no such range is 0.05 eV wide. Within that stretch it comes nearest at 5.32 eV, where ε is −0.92 + 6.7i across c and 0.90 + 8.0i along c."]}, "run_times": {"this_property": ["r²SCAN single point with independent-particle optics (10 atoms, 294 k-points, 147-point k-mesh for the optics, 170 bands, k·p interpolation between the k-points): 1.7 min on 4 vCPUs (AMD EPYC)."]}}